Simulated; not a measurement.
{"material": "amorphous Zn₈₀Sn₂₀ oxide", "nominal_atomic_percent": {"O": 54.55, "Sn": 9.09, "Zn": 36.36}, "how_its_cells_were_made": "The learned potential PET-MAD-S 1.6 cooled 6 melts of about 99 atoms (starting temperature 3000 to 3600 K) at 70 to 220 K/ps, with its pressure corrected to DFT's, to 45% of their starting temperature, and then to 300 K in a few ps. VASP, in r²SCAN+rVV10 without spin, then relaxed each glass's atoms and volume at 0 K. Springs kept the hot anions from pairing. So fast a quench leaves more disorder than a real glass has, and the composition may really crystallise or unmix.", "cell": "Number 1 of 6. One cell's values scatter about the glass's.", "atoms_in_the_cell": {"O": 54, "Sn": 9, "Zn": 36}, "structure": {"method": "A learned potential's quench, last relaxed in r²SCAN+rVV10 by our DFT code.", "cubic_cell_side_angstrom": 10.622, "positions_angstrom": {"O": [[8.02, 2.55, 6.11], [8.1, 3.22, 2.83], [0.26, 4.55, 2.49], [8.42, 6.05, 1.6], [5.61, 3.94, 6.54], [1.49, 9.98, 1.26], [5.87, 6.36, 2.88], [7.69, 5.35, 5.08], [1.08, 8.74, 8.96], [6.62, 4.25, 0.23], [4.95, 7.61, 7.62], [10.08, 5.8, 6.33], [7.35, 9.4, 8.33], [10.19, 3.37, 7.47], [5.54, 2.27, 8.69], [9.43, 6.89, 9.23], [4.15, 5.98, 5.4], [6.67, 7.11, 10.16], [1.05, 0.68, 7.1], [4.34, 5.13, 9.42], [4.45, 3.75, 3.7], [0.74, 6.91, 0.79], [9.84, 7.85, 3.63], [3.74, 1.6, 4.96], [1.63, 7.69, 6.1], [8.91, 0.14, 5.57], [2.74, 3.41, 7.21], [4.71, 2.55, 1.15], [9.73, 8.46, 6.52], [1.35, 5.75, 8.38], [6.85, 8.86, 2.41], [10.21, 1.75, 0.69], [7.53, 5.0, 8.23], [6.88, 1.02, 0.55], [1.52, 3.44, 10.19], [3.3, 5.15, 1.6], [1.89, 4.5, 4.96], [4.18, 0.04, 2.26], [9.13, 9.31, 0.44], [6.13, 0.22, 6.54], [6.42, 1.14, 3.7], [1.93, 2.2, 2.46], [1.53, 10.19, 4.25], [3.51, 9.94, 7.2], [5.08, 9.92, 9.86], [9.3, 1.2, 8.73], [2.95, 0.77, 10.01], [4.07, 7.84, 0.52], [9.53, 4.3, 10.38], [10.24, 2.22, 4.81], [9.21, 0.3, 2.82], [4.46, 8.98, 4.67], [2.63, 7.31, 3.21], [7.06, 7.88, 5.61]], "Sn": [[5.41, 9.57, 7.92], [8.6, 4.44, 6.64], [8.02, 5.59, 10.23], [3.83, 3.89, 5.63], [0.28, 7.35, 7.7], [9.87, 1.42, 6.82], [8.38, 1.57, 4.15], [3.88, 1.97, 2.95], [4.98, 1.25, 10.22]], "Zn": [[1.49, 1.4, 0.46], [0.26, 9.01, 5.05], [2.05, 10.34, 8.48], [2.99, 9.21, 3.37], [0.37, 8.77, 0.15], [1.8, 4.02, 1.4], [8.16, 8.4, 9.65], [8.85, 7.07, 5.18], [6.89, 2.76, 1.41], [7.46, 5.19, 3.11], [4.71, 7.03, 9.45], [10.21, 6.43, 2.31], [4.11, 5.76, 3.34], [6.27, 2.08, 6.89], [2.41, 0.5, 5.81], [10.31, 2.75, 9.44], [2.56, 6.94, 1.29], [5.99, 6.24, 6.11], [6.03, 8.04, 4.0], [5.76, 4.2, 8.52], [0.8, 3.34, 3.9], [7.97, 9.4, 6.53], [8.81, 9.03, 2.4], [1.88, 6.4, 4.7], [6.26, 10.6, 2.1], [3.33, 9.66, 0.55], [2.74, 4.23, 8.93], [8.8, 0.54, 10.52], [9.61, 3.41, 1.55], [4.79, 4.58, 0.64], [0.37, 5.59, 10.05], [3.54, 8.04, 6.24], [0.52, 0.33, 2.73], [1.06, 4.45, 6.82], [5.21, 0.12, 4.9], [5.98, 7.51, 1.3]]}}, "density": {"method": "The volume that VASP's r²SCAN+rVV10 gave after the learned potential's quench.", "known_error": "It was 4% from the measured density (root mean square) in 45 oxide glasses and dense films.", "g_per_cm3": 5.94}, "thermal_conductivity": {"method": "Calculated by the harmonic theory of Allen and Feldman, in r²SCAN+rVV10 without spin, by our plane-wave PAW DFT code. That relaxed the cell's atoms again at its volume, to 0.003 eV/Å, and found its force constants by perturbation theory, at 500 eV and Γ. They were interpolated to 4×4×4 wavevectors, with the long-ranged forces of the Born charges. A mode's diffusivity sums its couplings to the others by the heat flux, and we gave that sum's delta function a Gaussian's standard deviation of 0.95 meV, which is four spacings of the lower half of the modes. The modes have Bose–Einstein statistics, and the structure is frozen at every temperature. Anharmonicity, the long free paths of sound waves, any electrons' heat and a film's interfaces are left out.", "known_error": "It usually reads low, and it failed its check on films. For about 55 bulk oxide glasses at room temperature, it gave a median 0.8 of the measured value, and 0.65 to 1.1 for eight in ten. About a quarter of those were measured as diffusivities, which we multiplied by our own heat capacities. For 19 oxide and nitride films the median was 0.8 too, but that range was 0.5 to 1.6, and it predicted the changes between one laboratory's films no better than assuming none. In–Zn and In–Ga–Zn oxides read 0.45 to 0.75, and no oxide of Hf or Zr could be checked. Other temperatures are nearly unchecked, and the cold values can be much lower still, as Si₃N₄'s was at 100 K.", "at_300_k_w_per_m_k": 0.792, "along_x_y_and_z_at_300_k_w_per_m_k": [0.791, 0.76, 0.825], "by_temperature_w_per_m_k": {"100 K": 0.476, "150 K": 0.607, "200 K": 0.694, "250 K": 0.752, "300 K": 0.792, "400 K": 0.839, "500 K": 0.865, "600 K": 0.88}}, "dielectric_response": {"method": "Perturbation theory in r²SCAN+rVV10 by our DFT code, on a shifted 2×2×2 mesh, with the ions' part from the harmonic modes at Γ. One soft mode can dominate that part in a cell.", "known_error": "These weren't themselves checked against measurements. In 356 oxide cells both constants were a median 2% above those of a method in VASP, whose static constant erred by about 25% against measured oxides. That one was 1.6 to 1.8 times too high for five of nine films with much La or Zr, and only 0.4 to 0.6 of the four highest measured constants, those of Nb₂O₅, SrTa₂O₆, LaLuO₃ and a bismuth borate.", "electronic_dielectric_constant": 4.35, "static_dielectric_constant": 16.2, "mean_born_charges_e": {"O": -2.08, "Sn": 3.94, "Zn": 2.14}}, "notes_on_the_results": {"remarks": ["2 of the 6 melts showed Bragg peaks at first, and ended amorphous only when cooled again, faster."]}, "run_times": ["r²SCAN+rVV10 relaxation, perturbation theory with a field and Allen–Feldman sums in our DFT code (99 atoms): 732 s on 16 vCPUs (AMD EPYC)."]}